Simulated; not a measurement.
{"formula": "BaSr2MgSi2O8", "space_group": "P-3m1", "property": "Seebeck coefficient against doping and temperature", "of": {"carriers": "holes"}, "method": {"name": "Boltzmann equation at a constant relaxation time, on HSE06's bands with spin–orbit coupling, as our own script fitted them to its levels and r²SCAN's", "program": "The DFT code and BoltzTraP2 26.3.1"}, "notes": ["BoltzTraP2 interpolated the bands from 149 k-points that symmetry leaves distinct, and misses further points near the edges by about 2 meV.", "Each mass is that of one parabolic band with as many holes and the same conductivity or Seebeck coefficient.", "The values without an axis are for grains of all orientations side by side.", "While one sign of carrier conducts, the coefficient depends on how the relaxation time changes with energy, and not on its length. The second set of values has scattering in proportion to the density of states, which in doped crystals missed measurements by more, nearly always falling short, and sometimes had the wrong sign.", "Doping only moves the Fermi level in the static crystal's bands, which is crude at 10²¹ per cm³. Phonon drag and polarons are left out, and whether the crystal can be so doped or so heated isn't calculated.", "The remaining notes are on the crystal's structure and ground state.", "The gap in r²SCAN is typically 20 to 30% too narrow, by our tests."], "caution": "Some of these results are doubtful; see the notes after them.", "values": {"net_doping_per_cm3": [1e+18, 1e+19, 1e+20, 1e+21], "seebeck_coefficient_microvolt_per_K": {"300 K": [734, 536, 340, 164], "600 K": [817, 619, 421, 226], "900 K": [855, 657, 459, 261]}, "seebeck_coefficient_with_scattering_by_density_of_states_microvolt_per_K": {"300 K": [648, 450, 258, 111], "600 K": [770, 572, 375, 192], "900 K": [823, 625, 427, 234]}, "seebeck_coefficient_by_axis_microvolt_per_K": {"a": {"300 K": [724, 526, 332, 168], "600 K": [838, 639, 442, 252], "900 K": [887, 689, 491, 295]}, "c": {"300 K": [738, 540, 344, 163], "600 K": [808, 609, 411, 214], "900 K": [837, 639, 440, 242]}}, "conductivity_over_relaxation_time_1e18_per_ohm_m_s": {"300 K": [0.0079, 0.079, 0.78, 7.0], "600 K": [0.0063, 0.063, 0.63, 6.0], "900 K": [0.0054, 0.054, 0.54, 5.2]}, "conductivity_over_relaxation_time_by_axis_1e18_per_ohm_m_s": {"a": {"300 K": [0.0036, 0.036, 0.35, 3.0], "600 K": [0.003, 0.03, 0.3, 2.9], "900 K": [0.003, 0.03, 0.3, 2.9]}, "c": {"300 K": [0.016, 0.16, 1.6, 15], "600 K": [0.013, 0.13, 1.3, 12], "900 K": [0.01, 0.1, 1.0, 9.9]}}, "fermi_level_below_the_valence_band_top_eV": {"300 K": [-0.15, -0.09, -0.03, 0.04], "600 K": [-0.37, -0.25, -0.13, 0.0], "900 K": [-0.61, -0.43, -0.25, -0.06]}, "conductivity_mass_in_electron_masses": {"300 K": [3.6, 3.6, 3.6, 4.0], "600 K": [4.5, 4.5, 4.5, 4.7], "900 K": [5.2, 5.2, 5.2, 5.4]}, "seebeck_mass_in_electron_masses": {"300 K": [6.4, 6.4, 6.5, 7.0], "600 K": [6.1, 6.1, 6.1, 6.0], "900 K": [5.5, 5.5, 5.5, 5.4]}, "highest_power_factor_over_relaxation_time_1e10_W_per_m_K2_s": {"300 K": 19, "600 K": 31, "900 K": 36}, "doping_at_that_power_factor_per_cm3": {"300 K": 1e+21, "600 K": 1e+21, "900 K": 1e+21}, "seebeck_coefficient_at_that_power_factor_microvolt_per_K": {"300 K": 164, "600 K": 226, "900 K": 261}, "gap_of_these_bands_eV": 6.66}, "structure": {"cell": {"a": 5.495, "c": 7.02}, "sites": [["Ba", "1a", 0, 0, 0], ["Sr", "2d", "1/3", "2/3", 0.3381], ["Mg", "1b", 0, 0, 0.5], ["Si", "2d", "1/3", "2/3", 0.7706], ["O", "2d", "1/3", "2/3", 0.9988], ["O", "6i", 0.1751, 0.8249, 0.6771]], "relaxed_in": "r²SCAN", "starting_structure": "a calculated one from the Materials Project"}, "ground_state": {"method": "r²SCAN", "program": "dft", "energy_above_hull_meV_per_atom": 0, "magnetic_order": "none"}, "notes_on_the_results": {"notes": ["The bands are r²SCAN's, corrected by a fit to HSE06's own levels at 52 k-points. Near the edges the fit misses a point that is left out of it by about 1 meV, on average.", "The bands have a gap of 6.66 eV, against a gap of 5.76 eV in r²SCAN with spin–orbit coupling.", "Within 0.3 eV of their top, the valence bands have maxima at K (2 valleys), at A (one valley, 0.15 eV lower), at A (one valley, 0.18 eV lower) and at M (3 valleys, 0.22 eV lower). Valleys with a barrier of under 15 meV between them count as one.", "The highest power factor is sought among the dopings of 10¹⁷ to 10²¹ per cm³ that give the coefficient the carriers' own sign, and leave the Fermi level within 0.5 eV of the gap. At 300, 600 and 900 K it is still rising at one of those limits."], "on_the_method": {"known_error": "In our only tests with gaps over 1 eV in r²SCAN, on three oxides and TiCoSb, whose gaps reach 2.2 eV, it fell short of all 14 measured coefficients, typically by a third."}}, "run_times": {"this_property": ["r²SCAN+SOC single point with band energies, 5 runs (14 atoms, 72 k-points): from 9 s (bands at 18 k-points) to 35 s (bands at 115 k-points) on 16 vCPUs (AMD EPYC), summing to 81 s.", "Gaussian-process model of a hybrid's correction to the bands, 3 runs: 1 to 2 s each on 4 vCPUs (AMD EPYC), summing to 4 s.", "HSE06+SOC single point with band energies, 2 runs (14 atoms, 18 k-points, light settings): 97 s (bands at 20 k-points) and 2.2 min (bands at 26 k-points) on 16 vCPUs (AMD EPYC).", "BoltzTraP2, band interpolation and Boltzmann transport (14 atoms, 12 bands, 149 irreducible k-points): 5 s on 4 vCPUs (AMD EPYC).", "BoltzTraP2, band interpolation and search for valleys (14 atoms, 12 bands, 149 irreducible k-points): 3 s on 4 vCPUs (AMD EPYC).", "Together these used 83 vCPU-minutes."]}}